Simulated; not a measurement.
{"what": "Modifying a surface, as before an etch: OH replaced by F, on hydroxylated anatase TiO₂(001), with 4.7 terminal OH per nm²", "coverage": "6 exchanges in the cell, which is 4.7 per nm², or 2/3 for each (1×1) cell of the unreconstructed face", "series": "The coverage changes, through 1, 2, 4 and 6 in the cell.", "method": "Plane-wave PAW DFT in our DFT code, with a smooth cutoff centred on 570 eV, a Γ-centred 2×2 mesh, a dipole correction, and Gaussian smearing of 0.02 eV, extrapolated to zero. Slabs and gases were relaxed in r²SCAN+rVV10. RPBE, rev-vdW-DF2 and HSE06 are single points on the r²SCAN+rVV10 structures and lattice, and of those only rev-vdW-DF2 has dispersion. The cell keeps the untreated lattice, so a modified layer can be strained. Energies have no zero-point, thermal or spin–orbit terms, and none is a barrier. Each slab's energy had a search for lower electronic states, spin-polarised ones included (a lighter one in HSE06). Each gas is the lowest of a few shapes, in each functional's own lowest spin, which needn't be the measured ground state.", "starting_surface": "Ti₃₆H₁₂O₇₈, over 128.3 Å². The slab was cut from the bulk crystal, with 4 trilayers, of which the lowest 2 are held. Split water has opened every third row of its Ti–O–Ti bridges, at places that were sought with the learned potential PET-MAD and ranked in r²SCAN+rVV10. Its back has the same ending, which is held too. The spacing of the opened rows is this cell's, and the slab leaves out the real clean face's reconstruction. One OH in six gives no hydrogen bond.", "search": "Basin hopping with short anneals, on the learned potentials PET-MAD-XS and PET-MAD-S (1.6), which have no spin, tried 7,138 structures, with the added atoms on the surface, in its bonds and beneath it. The lowest structures from other starting surfaces and with other added elements were also tried here, first on a learned potential. The surface's own atoms could move, but none was added or lost beyond the exchange, which fixes only the net composition. A structure didn't count if a molecule had come off (but for a hydride that hydrogen bonds hold), if two like added atoms had bonded, if one lay among the held atoms, or if it stood over 6 Å above the starting top. DFT calculated 16 of them and relaxed 7, with PET-MAD-S choosing the optimiser's steps. The lowest in this cell needn't be the real surface's form, nor one that it can reach.", "known_errors": "This surface's values haven't been checked against measurements. On elemental metals, r²SCAN+rVV10 overbound 14 measured adatoms by a mean 12% of their bonds (0.41 eV), and RPBE erred by 5%. Against nine measured enthalpies of reactions among main-group gases, the bare electronic energies were off by a mean 2% (0.16 eV) in r²SCAN+rVV10, 8% in RPBE, 5% in rev-vdW-DF2 and 2% in HSE06. Against four of tungsten's fluorides, which also lack spin–orbit coupling, r²SCAN+rVV10 overbound by a mean 7% (0.9 eV). Removal energies haven't been checked against measurements, and aren't etch rates. They can jump by several eV between coverages, with how well the hole heals. Of about 1,600 whose remaining atoms another calculation also reached, a fifth were over 10% lower with the rest in its lowest known form. RPBE's removal energies can be far below the others'. In one test each on Si, TiN and HfO₂, relaxing the slabs in RPBE at its own volume raised them by 1, 5 and 19% (up to 0.65 eV), which closed under a fifth of that difference. A second search, twice as hard and from another seed, ended over 0.05 eV a cell above or below the first in 3 of 78 plain overlayers, and in 33 of 76 rebuilt layers. Those 33 differed by a median 3% of the mean reaction energy (0.04 eV), and four by over 10%. On the same structures and one k-point, VASP differed from our DFT code by a mean 0.7% in both 173 reaction energies (0.01 eV) and 100 removal energies (0.03 eV).", "lowest_structure_in_r²SCAN+rVV10": "The added atoms lie on the surface, and break none of its back bonds.", "reaction_energies_eV (negative is downhill)": [{"reaction": "OH(surface) + HF(g) → F(surface) + H₂O(g)", "mean_from_the_starting_surface": {"r²SCAN+rVV10": -0.34, "RPBE": -0.46, "rev-vdW-DF2": -0.32, "HSE06": -0.36}, "methods_on_its_sign": "they agree", "mean_from_4_to_6_in_the_cell": {"r²SCAN+rVV10": -0.24, "RPBE": -0.36, "rev-vdW-DF2": -0.22, "HSE06": -0.24}}, {"reaction": "OH(surface) + 1/2 F₂(g) → F(surface) + 1/2 O₂(g) + 1/2 H₂(g)", "mean_from_the_starting_surface": {"r²SCAN+rVV10": -0.67, "RPBE": -0.8, "rev-vdW-DF2": -0.61, "HSE06": -0.65}, "methods_on_its_sign": "they agree"}], "taking_off_an_atom": {"about": "The energy to take one atom of the surface into the gas, alone or with ligands from within 5 Å. PET-MAD-S ranked up to 12 unlike atoms that have enough within that reach, mostly with only their own and the nearest others, and DFT relaxed what the easiest of those left behind. That had no further search, so each value is an upper bound on its reaction's energy in this cell. A lone atom was taken from a modified site. Bonds and moves are net changes, since a like atom can drop into the hole. Only these products were tried.", "from_this_surface": [{"leaves_as": "TiF₄(g)", "its_unpaired_electrons_in_r²SCAN+rVV10": 0, "energy_eV": {"r²SCAN+rVV10": 6.27, "RPBE": 4.02, "rev-vdW-DF2": 5.48, "HSE06": 5.54}, "methods_on_the_sign": "they agree", "bonds_cut": {"Ti–O": 4, "Ti–F": 3}, "its_ligands": "It had 1 of its 4 ligands, and took 3 from other atoms.", "atoms_tried": 5, "largest_move_of_the_rest_Å": 1.23}]}, "the_modified_layer": {"about": "All in r²SCAN+rVV10, as means over each group. For the surface's own atoms, two numbers are the values before and after the modification. Bonds are judged by distance. A back bond joins two of the starting surface's atoms, other than H and terminal groups, and counts as broken once it's 25% longer or another atom has gone into it. ICOHP (more negative for a stronger covalent bond, and not a bond energy) and the bond order ICOBI come from our DFT code's own, still provisional projection, and compare only between bonds of the same elements. Bader's charges are left out where their basins are in doubt. Löwdin's depend on the projection, and show only trends.", "added_atoms": [{"atoms": "6 F, bonded to 1 Ti", "height_over_those_Å": 1.46, "Bader_charge_e": -0.6, "Löwdin_charge_e": -0.38, "F–Ti": {"length_Å": 1.75, "ICOHP_eV": -6.43, "ICOBI": 0.95}}], "lowest_and_highest_added_atom_over_the_starting_top_Å": [-0.87, -0.77], "mean_distance_to_the_nearest_like_added_atom_Å": {"F": 2.61}, "the_surface's_atoms": [{"atoms": "6 Ti, bonded to 1 F of the added atoms", "rise_Å": 0.06, "Bader_charge_e": [2.32, 2.35], "change_of_Löwdin_charge_e": 0.06, "back_bonds_an_atom": {"before": 4.3, "kept": 3.7, "lost_in_the_exchange": 0.7}, "kept_back_bonds": {"to": "O", "length_Å": [1.928, 1.944], "ICOHP_eV": [-4.46, -4.32], "ICOBI": [0.665, 0.655]}}], "broken_back_bonds_in_the_cell": 0}, "levels_eV": {"about": "The edges are the highest filled and lowest empty levels on the mesh, from the vacuum over the top face. The whole slab's are often states of its untreated back. They are a thin slab's, which may be surface states, and aren't the bulk's ionisation energy or electron affinity.", "edges": {"r²SCAN+rVV10": {"before": {"whole_slab": [-7.97, -5.15]}, "after": {"whole_slab": [-8.94, -6.09]}}, "HSE06": {"before": {"whole_slab": [-8.77, -4.8]}, "after": {"whole_slab": [-9.76, -5.78]}}}, "rise_of_the_vacuum_level_over_the_held_atoms'_potential": {"r²SCAN+rVV10": 0.94, "RPBE": 0.91, "rev-vdW-DF2": 0.93, "HSE06": 0.97}}, "other_structures": {"others_that_r²SCAN+rVV10_relaxed_to_within_0.01_to_0.2_eV_a_cell": 3}, "structure": {"about": "Relaxed in r²SCAN+rVV10, in Cartesian Å, and without its 90 deepest atoms.", "cell": [[11.325, 0.0, 0.0], [0.0, 11.325, 0.0], [0.0, 0.0, 31.0]], "added": ["F 7.58 5.09 13.02", "F 11.28 9.93 13.02", "F 3.72 6.20 12.98", "F 3.82 8.81 12.97", "F 0.03 1.21 12.92", "F 7.51 2.49 12.92"], "others": ["O 7.60 11.12 12.02", "O 3.72 0.15 12.02", "O 3.82 3.54 12.02", "O 11.27 3.90 12.02", "O 7.50 7.71 12.00", "O 0.04 7.32 11.99", "Ti 7.52 6.00 11.53", "Ti 0.02 9.02 11.52", "Ti 3.79 5.24 11.52", "Ti 3.75 9.78 11.52", "Ti 7.57 1.48 11.49", "Ti 11.30 2.21 11.49", "Ti 7.55 9.42 11.31", "Ti 11.32 5.60 11.31", "Ti 3.77 1.85 11.30", "O 5.66 5.61 11.09", "O 1.88 9.41 11.09", "O 9.43 1.85 11.05", "O 9.39 5.66 11.04", "O 9.48 9.36 11.03", "O 5.62 9.50 11.03", "O 1.92 5.53 11.03", "O 5.69 1.78 11.01", "O 1.84 1.91 11.01"]}, "run_times": ["r²SCAN+rVV10 relaxation of the starting surface in our DFT code, with other functionals' single points (126 atoms): 705 s on 16 vCPUs (AMD EPYC).", "r²SCAN+rVV10 relaxations of a gas in our DFT code, with other functionals' single points, 6 runs (2 to 5 atoms): 29 to 1,851 s each on 8 vCPUs (AMD EPYC).", "r²SCAN+rVV10 relaxations with the treatment undone, in our DFT code (126 atoms): 1,067 s on 16 vCPUs (AMD EPYC).", "HSE06 single points in our DFT code, from r²SCAN+rVV10's states (126 atoms): 58 s on one H100.", "basin hopping on the learned potentials PET-MAD-XS and PET-MAD-S (1.6), 2 runs (120 atoms): 1,910 to 2,282 s each on 16 vCPUs (AMD EPYC).", "r²SCAN+rVV10 relaxations of a coverage's candidates in our DFT code, with other functionals' single points (120 atoms): 2,663 s on 16 vCPUs (Intel Xeon).", "relaxations with a learned potential, and not DFT (120 atoms): 3 s on one shared H100.", "r²SCAN+rVV10 relaxations of the surfaces that products leave behind, in our DFT code, with other functionals' single points (115 atoms): 3,059 s on 16 vCPUs (Intel Xeon).", "HSE06 single points in our DFT code, from r²SCAN+rVV10's states (120 atoms): 85 s on one H200."]}